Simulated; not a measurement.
{"formula": "Bi2ZnFeO6", "space_group": "R3", "property": "lattice thermal conductivity", "of": {"temperature_K": 300}, "method": {"name": "the phonons' Boltzmann equation with three-phonon, four-phonon and isotope scattering but none by spins, and wave-like tunnelling between branches, on forces from r²SCAN+U", "program": "The DFT code, phono3py 4.13 and FourPhonon 1.3, with our own scripts for the force constants", "known_error": "Our test against measurement left out runs that failed such a check."}, "notes": ["The crystal is taken as perfectly ordered, and any mixing of its elements on one kind of site, as in a solid solution, would usually lower the conductivity, and greatly if their masses differ widely.", "An element's sites are numbered in the order in which the structure lists them.", "Wavevectors q are in the reciprocal axes of the conventional cell.", "The vibrations are calculated without spin–orbit coupling, which can shift them with such heavy atoms.", "The remaining notes are on the crystal's structure and ground state.", "In our tests on oxides, the gap in r²SCAN with a U missed measured ones by 0.5 eV on average, and was about as often too wide as too narrow.", "r²SCAN+U can choose the wrong magnetic order, or give one to a crystal that really has none."], "caution": "Some of these results are doubtful; see the notes after them.", "values": {"conductivity_W_per_m_K": null}, "structure": {"cell": {"a": 5.564, "c": 14.193}, "sites": [["Bi", "3a", 0, 0, 0], ["Bi", "3a", 0, 0, 0.4926], ["Zn", "3a", 0, 0, 0.2193], ["Fe", "3a", 0, 0, 0.7141], ["O", "9b", 0.0723, 0.7097, 0.2794], ["O", "9b", 0.0902, 0.3484, 0.7766]], "relaxed_in": "r²SCAN+U (U = 2.5 eV on Fe)", "starting_structure": "a calculated one from the Alexandria database"}, "ground_state": {"method": "r²SCAN+U", "program": "dft", "energy_above_hull_meV_per_atom": 88, "magnetic_order": "antiferromagnetic", "kind_of_order_is_decided_in_this_method": false}, "notes_on_the_results": {"notes": ["The conductivity isn't settled, since the fitted force constants miss the cubic forces by 35.8%, where the limit is 25%. That is a failure of the fit, which in a magnet or a metal can come of the electrons changing their state as the atoms move.", "The solution itself came to 2.55 W/(m K), as a mean over directions. That and the figures below may be far off, and count as no values. The force constants were fitted to the forces in 70 randomly displaced supercells, without the long-range forces of Born charges, for which the crystal's gap in r²SCAN+U is too narrow.", "By direction, the solution came to 2.78 W/(m K) in the plane of a and b, and 2.11 along c.", "The forces are those of the antiferromagnetic state that was calculated, at 0 K. Its spins or orbitals then have less symmetry than the crystal, so the fit averages the force constants over their domains, and misses the harmonic forces by 7.6%. Heat that the spins carry is left out, and so is their scattering of phonons. That scattering would lower the lattice's part, above all where the spins are disordered. In our test at 300 K, MnF₂, MnO and MnTe, and NiO and Fe₂O₃ with a U, came out at 0.7 to 1.4 times their measured conductivities, but Cr₂O₃ at 3.4 times.", "The heat capacity is 2.77 MJ/(m³ K). In displacements as large as classical thermal motion's, the cubic forces are 19% of the harmonic ones. The strongest bonds set that figure, which says little of a loosely held atom. Over all the modes, most of which carry little heat, the phonons' widths are on average 5.5% of their frequencies. Four-phonon collisions make 10% of the scattering of those that carry the heat.", "Half of the heat is carried by phonons below 42 cm⁻¹, and nine tenths below 110, in a spectrum that reaches 587. Half is carried by free paths of over 32 nm, in modes that hold 0.41% of the heat capacity. Half is carried by phonons that are faster than 2.3 km/s, and half by those that live longer than 12 ps. These medians follow whichever modes still carry the heat, so more scattering can raise them.", "By frequency, in steps of 50 cm⁻¹ from zero, the shares of the heat are 61, 26, 3, 2, 1 and 1%, with 4% above 300. By branch, counted from the lowest at each wavevector, the first 6 carry 18, 35, 31, 2, 1 and 4%, and the other 24 together 9%.", "These are the 8 modes with the largest shares of the heat on this mesh of 1,089 wavevectors, each with its number of equivalent wavevectors, its frequency, speed and lifetime, and their joint share: branch 3 at q = (1/11, 0, 0), ×6, 33 cm⁻¹, 5.1 km/s, 29 ps, 10.4%; branch 2 at q = (1/11, 0, 0), ×6, 16 cm⁻¹, 2.5 km/s, 47 ps, 4.1%; branch 2 at q = (1/11, 0, 1/3), ×6, 25 cm⁻¹, 2.3 km/s, 44 ps, 3.5%; branch 2 at q = (0, 1/11, 1/3), ×6, 26 cm⁻¹, 2.4 km/s, 39 ps, 3.4%; branch 3 at q = (1/11, 0, 1/3), ×6, 44 cm⁻¹, 4.2 km/s, 12 ps, 3.2%; branch 3 at q = (1/11, 1/11, 0), ×6, 55 cm⁻¹, 4.4 km/s, 13 ps, 2.9%; branch 1 at q = (0, 1/11, 1/3), ×6, 24 cm⁻¹, 2.4 km/s, 33 ps, 2.9%; branch 2 at q = (1/11, 1/11, 0), ×6, 29 cm⁻¹, 2.5 km/s, 39 ps, 2.7%. The modes nearest Γ also stand for the longer waves that the mesh misses, so their shares, and those of the lowest frequencies, depend on the mesh.", "It would be 9% higher without four-phonon scattering, the same with one isotope of each element, and the same by relaxation times, which treat every collision as resisting the flow. Tunnelling between modes gives 21% of it, or 0.52 W/(m K), which is left out of the shares of the heat above. Our own correction for the longest sound waves, which phono3py's mesh samples poorly, gives 12% of the conductivity. In grains of 100 nm, whose walls scatter every phonon, it is 1.94 W/(m K), or 76% as much. That includes 0.53 W/(m K) of tunnelling, which was calculated again with the walls' scattering added to the modes' widths. Of the heat in those grains, tunnelling aside, half is carried below 51 cm⁻¹ and nine tenths below 192, and the lowest three branches carry 77%. With tunnelling, the conductivity within such a grain is 2.09 W/(m K) along a, 2.09 along b and 1.64 along c. Tunnelling isn't calculated again for the mean values without four-phonon scattering and with one isotope of each element, but is held at 0.52 W/(m K).", "By the fitted force constants, the lowest optical mode at Γ is 101 cm⁻¹, moving the atoms mostly perpendicular to c, with 86% of its kinetic energy on Bi (57% on Bi2 and 29% on Bi1); and the lowest mode of the waves that double the cell, at q = (1/2, 0, 1/2), is 52 cm⁻¹, moving the atoms mostly perpendicular to c, with 70% of its kinetic energy on Bi (48% on Bi2 and 23% on Bi1) and 16% on O (11% on O2). A mode can be low because its atoms are heavy, so these shares needn't show which atom is held most loosely.", "At 300 K its phonons are strongly damped. Heat then also shifts their frequencies, which is left out, and can change the value by a third or more.", "A separate calculation of its harmonic spectrum, by frozen waves, found no imaginary mode at its own wavevectors.", "The remaining notes are on the crystal's structure and ground state.", "The magnetic order is undecided, since the states that were compared may fill their orbitals differently.", "In its magnetic order, a distortion strains the crystal by up to 0.5% and shifts atoms by up to 0.02 Å, which is averaged out in the structure that is given."]}, "run_times": {"this_property": ["Drawing of randomly displaced supercells: 2 s on 4 vCPUs (AMD EPYC).", "r²SCAN+U single point, 74 runs (spin-polarised): from 74 s (60 atoms, 3×3×3 k-mesh) to 8.9 min (100 atoms, 48 k-points) on 16 vCPUs, summing to 3.9 h.", "phono3py and FourPhonon, phonon Boltzmann transport with three-phonon scattering and randomly sampled four-phonon processes, after a fit of force constants to given forces (10 atoms, 1,089 three-phonon q-points): 4.9 min on 16 vCPUs (AMD EPYC).", "Together these used 64 vCPU-hours."]}}